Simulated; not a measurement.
{"formula": "NaH", "space_group": "Fm-3m", "property": "relaxed structure and ground state", "method": {"name": "r²SCANh", "program": "dft", "in_general": "The crystal is relaxed with density functional theory in a plane-wave PAW code, using r²SCANh, a hybrid of r²SCAN with a tenth of exact exchange, with spin. DFT starts from a learned potential's guess (PET-MAD or PET-OMat) where that lies near the starting structure, and from the starting structure too where the guess goes far. A few collinear magnetic orders are tried wherever a moment survives, and the relaxation keeps the starting symmetry unless such an order lowers it. All this is at 0 K, for perfectly ordered crystals, without zero-point energy, spin–orbit coupling, a Hubbard U or long-range dispersion forces. Here r²SCAN relaxes each crystal first and searches its magnetic orders. r²SCANh then relaxes it again on a coarser k-mesh, and its energy is corrected to the usual mesh by the change that r²SCAN shows between the two. That leaves an error of about 2 meV per atom in an insulator, and up to 20 in a metal. Where both functionals give a crystal no moments and a gap of over 0.15 eV, and r²SCAN shows that the coarser mesh displaces its structure, that is corrected in the same way."}, "structure": {"cell": {"a": 4.794}, "sites": [["Na", "4a", 0, 0, 0], ["H", "4b", 0.5, 0.5, 0.5]], "relaxed_in": "r²SCANh", "starting_structure": "a measured one from the Crystallography Open Database", "before_relaxation": {"space_group": "Fm-3m", "cell": {"a": 4.88}, "sites": [["Na", "4a", 0, 0, 0], ["H", "4b", 0.5, 0.5, 0.5]]}}, "values": {"volume_Å3_per_atom": 13.77, "density_g_per_cm3": 1.45, "formation_energy_eV_per_atom": -0.293, "band_gap_eV": 5.02, "least_direct_gap_eV": 5.93, "magnetic_order": "none"}, "measured": ["Measured at an unlisted temperature: a = 4.880 Å (Wyckoff, Crystal Structures, volume 1, 1963; COD 9008680). The relaxed volume is 5.2% smaller."], "notes_on_the_results": {"notes": ["Relaxed NaH: space group Fm-3m, 2 atoms in the primitive cell, 13.77 Å³ per atom, 1.45 g/cm³", "Neighbours: Na has 6 H at 2.40 Å [NaH₆ octahedron]. H has 6 Na at 2.40 Å. The shortest Na–Na distance is 3.39 Å.", "Formation energy: −0.293 eV per atom, from bcc Na (space group Im-3m) and H₂ molecules.", "Magnetism: no moments.", "r²SCAN had relaxed the crystal to 13.77 Å³ per atom.", "Band gap (r²SCANh): 5.02 eV, indirect, from W to L. The least direct gap is 5.93 eV, at L. On this structure r²SCAN's gap is 4.40 eV, and its least direct gap is 5.27 eV."]}, "run_times": {"this_calculation": ["r²SCAN single point, 3 runs (2 atoms): from 1 s (7×7×7 k-mesh, spin-polarised) to 1 s (5×5×5 k-mesh) on 4 vCPUs (Intel Xeon), summing to 3 s.", "r²SCAN relaxation (2 atoms, 7×7×7 k-mesh, 3 steps): 1 s on 4 vCPUs (Intel Xeon).", "r²SCANh relaxation (2 atoms, 5×5×5 k-mesh, 2 steps): 4 s on 16 vCPUs (Intel Xeon).", "r²SCAN single point with band energies, 2 runs (2 atoms, 7×7×7 k-mesh): 1 s (bands at 74 k-points) and 1 s (bands at 6 k-points) on 4 vCPUs (Intel Xeon).", "r²SCANh single point with band energies (2 atoms, 6×6×6 k-mesh, bands at 1 k-point): 3 s on 16 vCPUs (Intel Xeon).", "Together these used 2.3 vCPU-minutes."]}}